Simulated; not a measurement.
{"formula": "Sc6CoGa2", "space_group": "P-62m", "property": "a calculation that gave no result", "of": {"calculation": "magnetocrystalline anisotropy", "settings": {"functional": "r2SCAN", "self-consistent": false}}, "method": {"name": "magnetocrystalline anisotropy, for the crystal as relaxed in r²SCAN", "program": "dft"}, "notes": ["The remaining notes are on the crystal's structure and ground state.", "r²SCAN puts the magnetic metals Cr, Fe and Co too low in energy beside many of their compounds, so one that has been made can seem unstable, most of all where that element is among its competing phases.", "r²SCAN can give a metal moments that are too large, or that the real one lacks, and can choose the wrong order."], "structure": {"cell": {"a": 7.861, "c": 3.426}, "sites": [["Sc", "3f", 0.3974, 0, 0], ["Sc", "3g", 0.7514, 0, 0.5], ["Co", "1a", 0, 0, 0], ["Ga", "2d", "1/3", "2/3", 0.5]], "relaxed_in": "r²SCAN", "starting_structure": "a calculated one from the Alexandria database"}, "ground_state": {"method": "r²SCAN", "program": "dft", "energy_above_hull_meV_per_atom": 53, "magnetic_order": "ferromagnetic"}, "notes_on_the_results": {"notes": ["The anisotropy is not settled, since the spins' response to spin–orbit coupling could not be solved."]}, "run_times": {"this_calculation": ["r²SCAN single point with force-theorem magnetic anisotropy, stopped by an error (9 atoms, 275 k-points, spin-polarised): 2.9 min on 16 vCPUs (AMD EPYC)."]}}